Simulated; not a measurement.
{"material": "Nb4NiSi", "space_group": "P4/mcc (124)", "method": "Plane-wave PAW DFT in our DFT code, on a perfect, fully ordered crystal, which may really be disordered, or stable only at another pressure or temperature. The main method, r²SCAN, relaxed it at 0 K within its space group, and searched its primitive cell for a lower electronic or magnetic state. Its Fermi surface is in r²SCAN, PBEsol, LAK (the meta-GGA of Lebeda, Aschebrock and Kümmel), HSE06 and r²SCAN with spin–orbit coupling, all from that structure and any moments, with no further search. Spin–orbit coupling is left out unless it's named. The interpolated bands were cut into sheets at a row of energies, for a thermal mean at 295 K, and Chambers's formula was summed over the electrons' semiclassical orbits on them, without magnetic breakdown. Except in any section on phonons, the scattering isn't calculated. Every state is assumed to have either the same mean free path λ or the same relaxation time, whose size then cancels from the weak-field Hall coefficient. In r²SCAN, PBEsol, LAK, HSE06 and r²SCAN with spin–orbit coupling the sheets are the program's coarser ones, since the run with the usual ones failed. The Hall tensors for assumed scattering in r²SCAN, PBEsol, LAK, HSE06 and r²SCAN with spin–orbit coupling, at 295 K, and any bands' parts of them, come instead from further runs, in which our own code summed the weak-field limit of Chambers's formula over the sheets' triangles, with no orbits. Those sheets were cut at the usual accuracy, though in LAK, HSE06 and r²SCAN with spin–orbit coupling without the program's optional refinement.", "definitions": "The Hall tensor R is that of E = (R B) × J, and is negative for electrons. Its mean is a third of its trace. The Hall density is 1/|eR|, from that mean, and counts the carriers only for a single round pocket. ρλ is the resistivity times an equal path, and its mean is that of the mean conductivity. The Hall mobility is the size of the mean R over the mean resistivity, so in an anisotropic metal it mixes directions. It's left out where the anisotropy is extreme, or puts it above the mobility for every choice of axes. The ballistic conductance is per area of the named plane. x lies along a, y in the plane of a and b, and z at right angles to both.", "tests": "Our tests, as shares of a Hall tensor's largest component (or of 0.5e-10 m³/C, if that is more), for assumed scattering: in the main method, finer meshes and sheets moved about 4,000 metals' tensors at 0 K by a median 0.3%, about one in 100 by over 10%, and the worst by 56%. Our own sum over the triangles stands in for the orbits where the usual sheets failed, where ρλ differs over tenfold between directions, or where the tensors at 0 and 295 K lie very far apart. In PBEsol, VASP with BoltzTraP2 repeated 131 cells of up to 8 atoms within a median 2.5% for equal paths and 5% for equal times, though a tenth were over about 20% off, and the worst 73%. The finer settings moved the mean transverse magnetoresistance at 100 T nm by a median 0.3% of itself and up to 20%, where it's over 0.001%. HSE06's k-mesh is twice as coarse as the others', and neither it nor the phonons' meshes were tested.", "lab_check": "Our Hall coefficients missed their lab check, which was fixed beforehand for equal paths. In 15 nonmagnetic compounds at room temperature, two of them silicides and none an aluminide, the main method's differed from the measured ones by a median 59%, with one sign wrong, and 5 of 14 elements' signs were wrong too. For equal times the compounds' differed by 57%, with no sign wrong. With the phonons' own scattering they differed by 39%, with no sign wrong, in the 14 that gave a value. Most of the measurements are of films or were read off figures, and three doubtful ones were left out. Other studies of three of our worst misses, which we looked for only afterwards, differ from those used by up to tenfold and lie nearer to ours, so these figures may overstate our errors up to twofold.", "series": ["Crystals in P4/mcc with 8 Nb, 2 Si and 2 X in the primitive cell: Hall coefficients"], "doubts": ["Some of these results are doubtful; see the notes after them."], "with_the_phonons'_scattering": "Its phonons weren't calculated, so its stability is unchecked too.", "Hall_coefficient_at_295_K_for_assumed_scattering_1e-10_m3_C": {"r²SCAN": {"equal_mean_free_paths": {"field along a": 2.1, "field along c": 5.79, "mean": 3.33}, "equal_relaxation_times": {"field along a": 2.28, "field along c": 2.44, "mean": 2.34}}, "PBEsol": {"equal_mean_free_paths": {"field along a": 1.78, "field along c": 5.59, "mean": 3.05}, "equal_relaxation_times": {"field along a": 1.59, "field along c": 3.65, "mean": 2.27}}, "LAK": {"equal_mean_free_paths": {"field along a": 2.23, "field along c": 5.16, "mean": 3.21}, "equal_relaxation_times": {"field along a": 2.84, "field along c": 0.076, "mean": 1.92}}, "HSE06": {"equal_mean_free_paths": {"field along a": 4.05, "field along c": 4.24, "mean": 4.12}, "equal_relaxation_times": {"field along a": 5.85, "field along c": -1.28, "mean": 3.48}}, "r²SCAN with spin–orbit coupling": {"equal_mean_free_paths": {"field along a": 1.9, "field along c": 6.83, "mean": 3.54}, "equal_relaxation_times": {"field along a": 1.86, "field along c": 2.32, "mean": 2.01}}}, "its_mean_for_equal_paths": {"sign": "All 5 methods with a value have it positive, though they share that assumption.", "range_across_methods_1e-10_m3_C": 1.07, "as_percent_of_their_mean_size": 31.0}, "from_that_mean": {"r²SCAN": {"sign": "as of holes", "Hall_density_1e22_per_cm3": 1.88, "Hall_density_per_atom": 0.299, "Hall_mobility_for_each_nm_of_path_cm2_V_s": 2.08}, "PBEsol": {"sign": "as of holes", "Hall_density_1e22_per_cm3": 2.05, "Hall_density_per_atom": 0.326, "Hall_mobility_for_each_nm_of_path_cm2_V_s": 2.01}, "LAK": {"sign": "as of holes", "Hall_density_1e22_per_cm3": 1.95, "Hall_density_per_atom": 0.31, "Hall_mobility_for_each_nm_of_path_cm2_V_s": 1.87}, "HSE06": {"sign": "as of holes", "Hall_density_1e22_per_cm3": 1.52, "Hall_density_per_atom": 0.242, "Hall_mobility_for_each_nm_of_path_cm2_V_s": 2.05}, "r²SCAN with spin–orbit coupling": {"sign": "as of holes", "Hall_density_1e22_per_cm3": 1.76, "Hall_density_per_atom": 0.281, "Hall_mobility_for_each_nm_of_path_cm2_V_s": 2.1}}, "by_band_in_r²SCAN_for_equal_paths": {"about": "The bands near the Fermi level, upwards in energy, but for those with next to no part. Two that a screw axis sticks together on a face of the zone count as one.", "bands": [{"percent_of_the_conductivity": 0.0, "part_of_the_mean_Hall_coefficient_1e-10_m3_C": 0.019}, {"percent_of_the_conductivity": 8.3, "part_of_the_mean_Hall_coefficient_1e-10_m3_C": 2.12}, {"percent_of_the_conductivity": 41.8, "part_of_the_mean_Hall_coefficient_1e-10_m3_C": 3.33}, {"percent_of_the_conductivity": 34.2, "part_of_the_mean_Hall_coefficient_1e-10_m3_C": -0.037}, {"percent_of_the_conductivity": 15.0, "part_of_the_mean_Hall_coefficient_1e-10_m3_C": -1.81}, {"percent_of_the_conductivity": 0.5, "part_of_the_mean_Hall_coefficient_1e-10_m3_C": -0.222}, {"percent_of_the_conductivity": 0.2, "part_of_the_mean_Hall_coefficient_1e-10_m3_C": -0.077}]}, "magnetoresistance": {"about": "The rise of the resistivity in a field, in % and to no finer than 0.001, for equal paths. It depends only on the field times the path. A mean is over fields and currents along x, y and z. These values have no lab check.", "transverse_mean": {"r²SCAN": {"100 T nm": 3.9, "1000 T nm": 79.0}, "PBEsol": {"100 T nm": 4.0, "1000 T nm": 81.0}, "LAK": {"100 T nm": 3.8, "1000 T nm": 75.0}, "HSE06": {"100 T nm": 3.7, "1000 T nm": 79.0}, "r²SCAN with spin–orbit coupling": {"100 T nm": 3.3, "1000 T nm": 74.0}}, "longitudinal_mean": {"r²SCAN": {"100 T nm": 1.7, "1000 T nm": 25.0}, "PBEsol": {"100 T nm": 1.7, "1000 T nm": 25.0}, "LAK": {"100 T nm": 1.7, "1000 T nm": 23.0}, "HSE06": {"100 T nm": 1.5, "1000 T nm": 19.0}, "r²SCAN with spin–orbit coupling": {"100 T nm": 1.4, "1000 T nm": 24.0}}, "in_r²SCAN_at_100_T_nm": {"field along x": {"current along x": 2.0, "current along y": 5.4, "current along z": 3.0}, "field along y": {"current along x": 5.4, "current along y": 2.0, "current along z": 3.0}, "field along z": {"current along x": 3.4, "current along y": 3.4, "current along z": 1.0}}}, "Fermi_surface": {"r²SCAN": {"rho_lambda_1e-16_ohm_m2": {"along a": 21.9, "along c": 10.4, "mean": 16.0}, "mean_speed_1e5_m_s": 2.42, "ballistic_conductance_1e15_S_m2": {"(001)": 0.61, "(100)": 0.373, "(110)": 0.381, "(101)": 0.537, "(111)": 0.501}}, "PBEsol": {"rho_lambda_1e-16_ohm_m2": {"along a": 20.4, "along c": 10.1, "mean": 15.2}, "mean_speed_1e5_m_s": 2.35, "ballistic_conductance_1e15_S_m2": {"(001)": 0.633, "(100)": 0.397, "(110)": 0.407, "(101)": 0.563, "(111)": 0.528}}, "LAK": {"rho_lambda_1e-16_ohm_m2": {"along a": 23.3, "along c": 11.2, "mean": 17.1}, "mean_speed_1e5_m_s": 2.41, "ballistic_conductance_1e15_S_m2": {"(001)": 0.572, "(100)": 0.354, "(110)": 0.358, "(101)": 0.501, "(111)": 0.467}}, "HSE06": {"rho_lambda_1e-16_ohm_m2": {"along a": 25.9, "along c": 13.9, "mean": 20.1}, "mean_speed_1e5_m_s": 2.73, "ballistic_conductance_1e15_S_m2": {"(001)": 0.473, "(100)": 0.313, "(110)": 0.321, "(101)": 0.418, "(111)": 0.393}}, "r²SCAN with spin–orbit coupling": {"rho_lambda_1e-16_ohm_m2": {"along a": 23.1, "along c": 11.0, "mean": 16.9}, "mean_speed_1e5_m_s": 2.31, "ballistic_conductance_1e15_S_m2": {"(001)": 0.578, "(100)": 0.355, "(110)": 0.363, "(101)": 0.509, "(111)": 0.473}}}, "at_0_K": {"Hall_coefficient_1e-10_m3_C": {"r²SCAN": {"equal_mean_free_paths": {"field along a": 1.86, "field along c": 6.97, "mean": 3.56}, "equal_relaxation_times": {"field along a": 2.26, "field along c": 2.81, "mean": 2.44}}}, "largest_change_of_a_component_with_finer_meshes_and_sheets_in_r²SCAN": {"equal_mean_free_paths": {"1e-10_m3_C": 0.028, "percent_of_the_largest_component": 0.4}, "equal_relaxation_times": {"1e-10_m3_C": 0.012, "percent_of_the_largest_component": 0.4}}}, "copper_calculated_likewise": {"Hall_coefficient_at_295_K_1e-10_m3_C": {"with_the_phonons'_scattering": {"r²SCAN": -0.399, "PBEsol": -0.389, "RPBE": -0.477}, "equal_mean_free_paths": {"r²SCAN": -0.357, "PBEsol": -0.358, "LAK": -0.35, "HSE06": -0.375}, "equal_relaxation_times": {"r²SCAN": -0.452, "PBEsol": -0.453, "LAK": -0.444, "HSE06": -0.472}}, "transverse_magnetoresistance_at_100_T_nm_percent": {"r²SCAN": 0.027, "PBEsol": 0.027, "LAK": 0.027, "HSE06": 0.028}}, "structure_in_r²SCAN": {"conventional_cell": {"lengths_A": [6.2187, 6.2187, 4.9469], "angles_deg": [90.0, 90.0, 90.0]}, "primitive_vectors_A": [[6.2187, 0.0, 0.0], [0.0, 6.2187, 0.0], [0.0, 0.0, 4.9469]], "fractional_sites": [["Nb", 0.1552, 0.3362, 0.0], ["Nb", 0.8448, 0.6638, 0.0], ["Nb", 0.6638, 0.1552, 0.0], ["Nb", 0.3362, 0.8448, 0.0], ["Nb", 0.8448, 0.3362, 0.5], ["Nb", 0.1552, 0.6638, 0.5], ["Nb", 0.3362, 0.1552, 0.5], ["Nb", 0.6638, 0.8448, 0.5], ["Ni", 0.0, 0.0, 0.25], ["Ni", 0.0, 0.0, 0.75], ["Si", 0.5, 0.5, 0.25], ["Si", 0.5, 0.5, 0.75]]}, "notes_on_the_results": {"doubts": ["In HSE06 the program warned of a possible lower state, with a gap or unpaired spins, though true metals can get that warning too. None was searched for.", "In r²SCAN its ρλ differs 2.1-fold between directions, so a polycrystal's Hall coefficient can lie far from this mean."]}, "run_times": ["r²SCAN relaxation of the crystal, with a search for lower electronic states, in our DFT code (12 atoms): 101 s on 32 vCPUs (AMD EPYC).", "r²SCAN Fermi sheets at 295 K, with their orbits in a magnetic field, in our DFT code, in which at least one calculation stopped for want of memory: 146 s on 16 vCPUs (Intel Xeon).", "r²SCAN Fermi sheets at 295 K, with their orbits in a magnetic field, in our DFT code (12 atoms): 65 s on 16 vCPUs (AMD EPYC).", "r²SCAN Fermi sheets at 0 K, with their orbits in a magnetic field, in our DFT code, 2 runs (12 atoms): 48 to 62 s each on 16 vCPUs (AMD EPYC, Intel Xeon).", "PBEsol Fermi sheets at 295 K, with their orbits in a magnetic field, in our DFT code, in which at least one calculation stopped for want of memory: 80 s on 16 vCPUs (AMD EPYC 9755).", "PBEsol Fermi sheets at 295 K, with their orbits in a magnetic field, in our DFT code (12 atoms): 88 s on 16 vCPUs (AMD EPYC 9755).", "LAK Fermi sheets at 295 K, with their orbits in a magnetic field, in our DFT code, in which at least one calculation stopped for want of memory: 164 s on 16 vCPUs (AMD EPYC).", "LAK Fermi sheets at 295 K, with their orbits in a magnetic field, in our DFT code (12 atoms): 56 s on 16 vCPUs (Intel Xeon).", "HSE06 Fermi sheets at 295 K, with their orbits in a magnetic field, in our DFT code, in which at least one calculation stopped for want of memory: 298 s on 16 vCPUs (AMD EPYC 9755).", "HSE06 Fermi sheets at 295 K, with their orbits in a magnetic field, in our DFT code (12 atoms): 109 s on 16 vCPUs (Intel Xeon).", "r²SCAN with spin–orbit coupling Fermi sheets at 295 K, with their orbits in a magnetic field, in our DFT code, in which at least one calculation stopped for want of memory: 160 s on 16 vCPUs (AMD EPYC).", "r²SCAN with spin–orbit coupling Fermi sheets at 295 K, with their orbits in a magnetic field, in our DFT code (12 atoms): 84 s on 16 vCPUs (AMD EPYC).", "r²SCAN Fermi sheets at 295 K, for the sum over their triangles, in our DFT code (12 atoms): 198 s on 16 vCPUs (AMD EPYC).", "PBEsol Fermi sheets at 295 K, for the sum over their triangles, in our DFT code, 2 runs (12 atoms): 271 to 348 s each on 16 vCPUs (Intel Xeon).", "LAK Fermi sheets at 295 K, for the sum over their triangles, in our DFT code (12 atoms): 52 s on 16 vCPUs (Intel Xeon).", "HSE06 Fermi sheets at 295 K, for the sum over their triangles, in our DFT code (12 atoms): 107 s on 16 vCPUs (Intel Xeon).", "r²SCAN with spin–orbit coupling Fermi sheets at 295 K, for the sum over their triangles, in our DFT code (12 atoms): 187 s on 16 vCPUs (Intel Xeon)."]}